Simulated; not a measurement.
{"formula": "Hf2Zr4In3C3", "space_group": "C2/c", "property": "plasma frequency and Fermi velocity", "method": {"name": "r²SCAN", "program": "The DFT code and BoltzTraP2 26.3.1", "known_error": "In our tests on 28 metals, its plasma frequencies missed the measured ones by 13% in the median and were mostly too high, most of all in the magnets Fe and FeSn, at 1.7 and 2.6 times the measured."}, "notes": ["BoltzTraP2 interpolated the bands from 8010 irreducible k-points. The sums over the Fermi surface are at 300 K, without spin–orbit coupling. The plasma frequency is Drude's, unscreened. All electrons are taken to have one mean free path λ, which isn't calculated. Correlations that make electrons heavier are left out."], "values": {"plasma_frequency_eV": 3.72, "rms_fermi_velocity_1e5_m_per_s": 6.2, "resistivity_times_mean_free_path_1e-16_ohm_m2": 22.9, "lowest_plasma_frequency_eV": 1.76, "highest_plasma_frequency_eV": 4.38, "resistivity_times_mean_free_path_along_best_axis_1e-16_ohm_m2": 16.9, "resistivity_times_mean_free_path_along_worst_axis_1e-16_ohm_m2": 76.4}, "structure": {"cell": {"a": 10.04, "b": 5.796, "c": 15.322, "beta": 102.61}, "sites": [["Hf", "8f", 0.0572, 0.084, 0.9194], ["Zr", "8f", 0.1111, 0.4181, 0.0832], ["Zr", "8f", 0.2216, 0.416, 0.4168], ["In", "4e", 0, 0.5895, 0.25], ["In", "8f", 0.1634, 0.08, 0.2497], ["C", "4c", 0.25, 0.25, 0], ["C", "8f", 0.0822, 0.2467, 0.5]], "relaxed_in": "r²SCAN", "starting_structure": "a calculated one from the Open Quantum Materials Database"}, "ground_state": {"method": "r²SCAN", "program": "dft", "energy_above_hull_meV_per_atom": 0, "magnetic_order": "none"}, "notes_on_the_results": {"notes": ["The plasma frequency is 4.38 eV along b, 4.38 along a and 1.76 normal to the ab plane, with a root mean square of 3.72. On their own k-mesh, these sums have 0.25 states per eV and atom at the Fermi level.", "The resistivity times λ is 16.9 × 10⁻¹⁶ Ω m² along b, 17.0 along a and 76.4 normal to the ab plane, with a harmonic mean of 22.9."]}, "run_times": {"this_property": ["r²SCAN single point with band energies, 20 runs (24 atoms, 120 k-points): from 26 s (bands at 57 k-points) to 3.7 min (bands at 1,030 k-points) on 16 vCPUs, summing to 43 min.", "BoltzTraP2, band interpolation and Boltzmann transport, 5 runs (24 atoms, 7 bands): from 4 s (57 irreducible k-points) to 51 s (2,806 irreducible k-points) on 4 vCPUs (AMD EPYC), summing to 74 s.", "BoltzTraP2, band interpolation and Boltzmann transport (24 atoms, 7 bands, 8,010 irreducible k-points): 5.7 min on 32 vCPUs (AMD EPYC).", "Together these used 15 vCPU-hours."]}}